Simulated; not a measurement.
{"formula": "Pb3HgO3", "space_group": "R-3", "property": "electric field gradients and quadrupole couplings", "method": {"name": "r²SCAN+rVV10", "program": "dft", "known_error": "These runs use's own PAW data, which differ from the ground state's."}, "notes": ["The gradients are for atoms at rest. Vzz is the tensor's principal value of largest size. A coupling is the size of eQVzz/h, for the isotope's tabulated quadrupole moment Q (Stone, IAEA, INDC(NDS)-0833, 2021).", "Spin–orbit coupling is left out, which can move the gradients at and beside Pb and Hg. In our tests it moved some heavy elements' by next to nothing, and Bi's in Bi₂Se₃ by over half.", "We haven't compared a gradient at Pb and Hg with measurement, so the known error doesn't cover it.", "The remaining notes are on the crystal's structure and ground state.", "The gap in r²SCAN+rVV10 is typically 20 to 30% too narrow, by our tests.", "With spin–orbit coupling a gap in r²SCAN+rVV10 is usually too narrow, so it needn't be nearer the real one than the gap without."], "caution": "The crystal's structure or ground state is in some doubt; see the notes after the results.", "values": {"sites": {"Pb": {"Vzz_1e21_V_per_m2": -43.8, "asymmetry": 0.42}, "Hg": {"Vzz_1e21_V_per_m2": 1.33, "asymmetry": 0.0, "Vzz_axis": "along c", "isotope": "201Hg", "quadrupole_coupling_size_MHz": 12.4, "highest_NQR_line_MHz": 6.22}, "O": {"Vzz_1e21_V_per_m2": -4.11, "asymmetry": 0.55, "isotope": "17O", "quadrupole_coupling_size_MHz": 2.54, "highest_NQR_line_MHz": 0.725}}}, "structure": {"cell": {"a": 6.992, "c": 23.428}, "sites": [["Pb", "18f", 0.0125, 0.3557, 0.0601], ["Hg", "6c", 0, 0, 0.1661], ["O", "18f", 0.0268, 0.7358, 0.7008]], "relaxed_in": "r²SCAN+rVV10", "starting_structure": "a calculated one from the Alexandria database"}, "ground_state": {"method": "r²SCAN+rVV10", "program": "dft", "energy_above_hull_meV_per_atom": 96, "magnetic_order": "none"}, "notes_on_the_results": {"notes": ["The remaining notes are on the crystal's structure and ground state.", "The crystal's strongest bonds, judged by their lengths, formed layers before its relaxation, and now form a three-dimensional network."]}, "run_times": {"this_property": ["r²SCAN+rVV10 single point with electric field gradients (14 atoms, 162 k-points): 29 s on 4 vCPUs (Intel Xeon)."]}}